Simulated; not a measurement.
{"subject": "A step of wet etching: the Si–F bond of Si(SiH₃)₃–F, attacked in water by water, helped by NH₄⁺, with 3 further water molecules", "context": "The cluster is a free molecule that stands for one site of silicon after a halogen's etch, with no lattice to hold it. The etchant is met in ammonium salts. Clusters and etchants are crossed systematically, so this needn't be a workable etch, and one step's rate isn't a film's etch rate.", "cluster_smiles": "[SiH3][Si:1]([SiH3])([SiH3])[F:2]", "etchant_smiles": "[OH2:3].[NH4+]", "numbered_atoms": "1 is the centre, 2 leaves it, and 3 or an atom like it attacks. Protons on N, O, S and halogens are free to move, so the names are of the starting forms.", "total_charge": 1, "method": {"search": "A learned potential (OrbMol-v2), with a correction for the solvent that we fitted to DFT, searched at random for the complexes, intermediates and saddles, with protons passing directly or by way of the other molecules. It kept only paths on which the named etchant breaks the named bond, though a water may bind the centre too, and which leave the cluster's other bonds whole. So an attack by another of the molecules, on another bond or on a capping group may be faster. Most of that search ran on a quicker network that we taught to copy the potential, which then refined the lowest. All structures are closed shells, so no path by way of radicals, or of the solid's own electrons and holes, was searched.", "structures_and_vibrations": "B3LYP-D4 in PySCF, in a C-PCM continuum of water with SMD's radii (but at least 2 Å for metals), then converged the lowest candidates, followed each saddle downhill to both its ends by relaxations in short steps, and gave the vibrations, by differences of its forces. Its basis is def2-SVP on H to F, and def2-TZVP on heavier atoms without the main groups' f functions, with diffuse functions on N, chalcogens and halogens. Every structure, vibration and energy here is from DFT or beyond. ", "energies": "Final energies are single points by PySCF, in the def2-TZVPD basis with density fitting, in SMD's continuum of water at 25 °C, with SMD18's radii for Br and I and at least 2 Å for each metal. Elements past Kr have def2's scalar-relativistic core potentials, and there is no other relativity, no spin–orbit coupling and no counterpoise correction. The second continuum is C-PCM, with 1.2 times the van der Waals radii (1.32 Å for H, and at least 2.4 Å for metals) and no surface tensions. The values in a vacuum are on the same structures. There most ions with two or more negative charges don't bind their last electrons, which only the basis holds in. CCSD(T) is a composite estimate of its basis limit in a vacuum, with ωB97M-V's solvation energy added: Hartree–Fock in quadruple zeta, MP2's correlation extrapolated from triple and quadruple zeta (both by PySCF), and Psi4's DLPNO-CCSD(T) less its local MP2 in triple zeta, with its normal cut-offs, but for a tight one on pairs and looser ones on triples. The bases are jun-cc-pV(n+d)Z for H, B to F and Al to Cl, cc-pwCVnZ for the d block, and aug-cc-pwCVnZ less its highest diffuse shell for the heavier p block, with core potentials from Cu on. The d block's outer cores and the heavier p block's d shells are correlated, and other cores are frozen. On 14 small reactions of ours, the local approximation was 0.014 eV (0.6% of their mean size) from canonical CCSD(T) on average, and at most 0.04 eV (3%), and bound every complex a little too weakly.", "charges_and_bond_orders": "Charges, Wiberg's bond orders (both in intrinsic atomic orbitals) and frontier levels are ωB97M-V's in SMD. Atoms are numbered by their lines in that point's own structure, and angles are in degrees.", "free_energies": "A free energy adds to each method's energy the zero-point and thermal terms of a rigid rotor and harmonic oscillator, with Grimme's free-rotor entropy for soft modes, at 1 mol/L. Each state is the lowest arrangement that was found for it, with no symmetry number or entropy of conformers, so values are for one bond. Changes of conformer and of hydrogen bonds, the moves of protons away from an intermediate's centre or within the reactants' and products' complexes, and a metal's uptake of water are all taken to be fast.", "barriers_and_rates": "The barrier is the largest rise in free energy along the path, from the separate reactants, their complex, or any intermediate that is reached before that rise's top. B3LYP-D4, with estimated thermal terms, judges which minima off the path are so reached. But where such a minimum seemed deep enough to raise the barrier, and its way in lay within about 30 kJ/mol of that top, ωB97M-V at 25 °C settles it for all methods. Every method's barrier is along the path that is lowest by ωB97M-V, which needn't be its own lowest. Rates are Eyring's, with no tunnelling or recrossing. The continuum is that of pure water at 25 °C at every temperature, which is a rough stand-in for a hot or concentrated bath, and its own entropy is counted in the energy. Bringing molecules together costs a gas's entropy here, so a barrier from the separate reactants probably grows too fast with temperature, by roughly 15 kJ/mol in 100 K, and these rates give no reliable activation energy."}, "known_errors": "These calculations missed their check against measurements, in every method. On 31 measured rates of molecules in water, ωB97M-V's barriers are 13 kJ/mol (17%) off on average, which is over a hundredfold in rate. It orders 49 of 53 clearly different pairs of molecules' rates rightly, but its differences are about as far off as the measured ones are large. Against 19 etch rates of Si, Ge and their compounds, each taken as one site's barrier, it's 27 kJ/mol (30%) off, and orders only 16 of 21 clear pairs rightly, so it doesn't predict selectivities. Its 22 activation energies are 30 kJ/mol (51%) too low on average. No molecule tested an oxidation, fluoride's attack on Si, or any bond of Si or Ge but Si–O, and nothing tested HfO₂, ZrO₂, a low-k film or any III–V compound but AlN. Water's own path also runs in such a bath, so a barrier above water's doesn't mean that this etchant slows the step. In our own tests, three new searches in place of the one, with an earlier and less thorough way of following them up, moved 102 barriers by 4 kJ/mol (6%) on average, 13 of them by over 10, and by at most 26. Converging and vibrating the structures again in a triple-zeta basis on every atom moved 21 smaller cases' barriers by 1.2 kJ/mol (1.4%) on average, and by at most 4. The forces leave out the grid's response. Adding it, on a finer grid, moved 34 structures' free energies by 0.3 kJ/mol on average (0.4% of a typical barrier), and by at most 3.", "separate_reactants": {"about": "The zero of every level is the cluster alone at 1 mol/L, and the etchant together with its waters at 1 mol/L, each in the continuum. The etchant's waters are arranged as in a further search, for forms with fewer hydrogen bonds, whose softer vibrations lower the free energy. ", "cluster": {"centre": "Si2", "centre's_charge": 0.55, "centre's_neighbours": [{"atoms": "Si2–F1", "group": "F, which leaves", "length_ang": 1.655, "bond_order": 0.59, "charge": -0.59, "hydrogen_bonds_accepted": 0}, {"atoms": "Si2–Si3", "group": "SiH₃", "length_ang": 2.353, "bond_order": 0.97, "charge": 0.38, "angle_from_the_leaving_atom": 108}, {"atoms": "Si2–Si4", "group": "SiH₃", "length_ang": 2.353, "bond_order": 0.97, "charge": 0.38, "angle_from_the_leaving_atom": 108}, {"atoms": "Si2–Si5", "group": "SiH₃", "length_ang": 2.353, "bond_order": 0.97, "charge": 0.38, "angle_from_the_leaving_atom": 108}], "highest_filled_eV": -9.659, "lowest_empty_eV": 0.557}, "etchant_with_its_waters": {"molecules": "NH₄⁺ + 4 H₂O", "highest_filled_eV": -11.827, "imaginary_modes_counted_as_real_per_cm": ["42i", "26i", "24i"]}}, "mechanism": "direct: no adduct of the new group was found to lie on the path", "lowest_path_found": [{"point": "the reactants' complex", "molecules": "Si₄H₉F + NH₄⁺ + 4 H₂O", "free_energy_at_25_C_kJ_per_mol": {"ωB97M-V": 33.6, "PBE0-D3(BJ)": 33.4, "r²SCAN-D4": 30.7, "LC-ωPBE-D3(BJ)": 35.1, "ωB97M-V in C-PCM": 40.3}, "energy_without_thermal_terms_by_ωB97M-V_kJ_per_mol": -52.5, "centre": "Si2", "centre's_charge": 0.54, "centre's_neighbours": [{"atoms": "Si2–F5", "group": "F, which leaves", "length_ang": 1.672, "bond_order": 0.55, "charge": -0.61, "hydrogen_bonds_accepted": 0}, {"atoms": "Si2–Si1", "group": "SiH₃", "length_ang": 2.354, "bond_order": 0.97, "charge": 0.39, "angle_from_the_leaving_atom": 105}, {"atoms": "Si2–Si3", "group": "SiH₃", "length_ang": 2.355, "bond_order": 0.97, "charge": 0.39, "angle_from_the_leaving_atom": 105}, {"atoms": "Si2–Si4", "group": "SiH₃", "length_ang": 2.356, "bond_order": 0.97, "charge": 0.38, "angle_from_the_leaving_atom": 104}]}, {"point": "saddle 1", "what": "Between the two ends of its descents, Si2–O9 forms, Si2–F5 breaks, H20 moves from O6 to O8, H27 moves from O8 to F5, H30 moves from O9 to O10 and H31 moves from O10 to O6.", "unstable_mode_per_cm": "99i", "that_mode_mostly_changes": ["Si2–F5", "O9–H30"], "free_energy_at_25_C_kJ_per_mol": {"ωB97M-V": 88.6, "PBE0-D3(BJ)": 86.2, "r²SCAN-D4": 75.9, "LC-ωPBE-D3(BJ)": 85.5, "ωB97M-V in C-PCM": 103.6}, "energy_without_thermal_terms_by_ωB97M-V_kJ_per_mol": 2.4, "centre": "Si2", "centre's_charge": 0.48, "centre's_neighbours": [{"atoms": "Si2–F5", "group": "F, which leaves", "length_ang": 2.147, "bond_order": 0.21, "charge": -0.65, "hydrogen_bonds_accepted": 2}, {"atoms": "Si2–Si1", "group": "SiH₃", "length_ang": 2.349, "bond_order": 0.97, "charge": 0.4, "angle_from_the_leaving_atom": 80}, {"atoms": "Si2–Si3", "group": "SiH₃", "length_ang": 2.348, "bond_order": 0.96, "charge": 0.39, "angle_from_the_leaving_atom": 78}, {"atoms": "Si2–Si4", "group": "SiH₃", "length_ang": 2.352, "bond_order": 0.97, "charge": 0.39, "angle_from_the_leaving_atom": 92}, {"atoms": "Si2–O9", "group": "OH", "length_ang": 1.811, "bond_order": 0.53, "charge": -0.83, "hydrogen_bonds_accepted": 1, "angle_from_the_leaving_atom": 167}], "other_changing_bonds": [{"atoms": "O6–H31", "length_ang": 1.494, "bond_order": 0.21}, {"atoms": "O9–H30", "length_ang": 1.385, "bond_order": 0.28}, {"atoms": "O10–H30", "length_ang": 1.088, "bond_order": 0.55}, {"atoms": "O10–H31", "length_ang": 1.044, "bond_order": 0.62}]}, {"point": "the products' complex", "molecules": "Si₄H₁₀O + HF + NH₄⁺ + 3 H₂O", "free_energy_at_25_C_kJ_per_mol": {"ωB97M-V": 49.0, "PBE0-D3(BJ)": 34.8, "r²SCAN-D4": 33.4, "LC-ωPBE-D3(BJ)": 43.3, "ωB97M-V in C-PCM": 52.6}, "energy_without_thermal_terms_by_ωB97M-V_kJ_per_mol": -30.7, "centre": "Si2", "centre's_charge": 0.48, "centre's_neighbours": [{"atoms": "Si2–F5", "group": "FH, which leaves", "length_ang": 5.108, "bond_order": 0, "charge": -0.58, "hydrogen_bonds_accepted": 1}, {"atoms": "Si2–Si1", "group": "SiH₃", "length_ang": 2.354, "bond_order": 0.96, "charge": 0.37}, {"atoms": "Si2–Si3", "group": "SiH₃", "length_ang": 2.354, "bond_order": 0.96, "charge": 0.37}, {"atoms": "Si2–Si4", "group": "SiH₃", "length_ang": 2.349, "bond_order": 0.98, "charge": 0.39}, {"atoms": "Si2–O8", "group": "OH", "length_ang": 1.687, "bond_order": 0.72, "charge": -0.86, "hydrogen_bonds_accepted": 2}]}], "barrier": {"at_25_C_kJ_per_mol": {"ωB97M-V": 88.6, "PBE0-D3(BJ)": 86.2, "r²SCAN-D4": 75.9, "LC-ωPBE-D3(BJ)": 85.5, "ωB97M-V in C-PCM": 103.6}, "range_over_the_methods_kJ_per_mol": 27.7, "that_range_as_percent_of_ωB97M-V's_barrier": 31, "by_ωB97M-V_it_runs": "from the separate reactants to saddle 1", "its_parts_by_ωB97M-V_kJ_per_mol": {"energy_in_a_vacuum": 36.8, "the_continuum": -34.4, "zero_point_energy": 16.0, "thermal_enthalpy": -12.8, "minus_T_times_entropy": 83.1}, "the_same_rise_by_the_structures'_B3LYP-D4_kJ_per_mol": 95.3}, "rates": [{"celsius": 25, "barrier_by_ωB97M-V_kJ_per_mol": 88.6, "log10_of_the_rate_per_second_with_1_mol_per_L_of_etchant": {"ωB97M-V": -2.7, "PBE0-D3(BJ)": -2.3, "r²SCAN-D4": -0.5, "LC-ωPBE-D3(BJ)": -2.2, "ωB97M-V in C-PCM": -5.4}, "log10_of_the_dilute_rate_constant_from_the_separate_reactants_by_ωB97M-V_L_per_mol_s": -2.7}, {"celsius": 80, "barrier_by_ωB97M-V_kJ_per_mol": 103.3, "log10_of_the_rate_per_second_with_1_mol_per_L_of_etchant": {"ωB97M-V": -2.4, "PBE0-D3(BJ)": -2.1, "r²SCAN-D4": -0.5, "LC-ωPBE-D3(BJ)": -1.9, "ωB97M-V in C-PCM": -4.6}}], "another_path": {"mechanism": "associative: the centre takes a new group, and the bond breaks afterwards", "points": ["the reactants' complex", {"point": "saddle 2", "what": "Between the two ends of its descents, Si2–O9 forms, H28 moves from O10 to O6 and H30 moves from O9 to O10.", "unstable_mode_per_cm": "548i", "that_mode_mostly_changes": ["O10–H28", "O6–H28"], "free_energy_at_25_C_kJ_per_mol": {"ωB97M-V": 84.9, "PBE0-D3(BJ)": 79.7, "r²SCAN-D4": 68.7, "LC-ωPBE-D3(BJ)": 81.1, "ωB97M-V in C-PCM": 98.6}, "energy_without_thermal_terms_by_ωB97M-V_kJ_per_mol": 0.2, "centre": "Si2", "centre's_charge": 0.52, "centre's_neighbours": [{"atoms": "Si2–F5", "group": "F, which leaves", "length_ang": 2.052, "bond_order": 0.25, "charge": -0.67, "hydrogen_bonds_accepted": 1}, {"atoms": "Si2–Si1", "group": "SiH₃", "length_ang": 2.343, "bond_order": 0.96, "charge": 0.39, "angle_from_the_leaving_atom": 81}, {"atoms": "Si2–Si3", "group": "SiH₃", "length_ang": 2.345, "bond_order": 0.96, "charge": 0.38, "angle_from_the_leaving_atom": 82}, {"atoms": "Si2–Si4", "group": "SiH₃", "length_ang": 2.343, "bond_order": 0.97, "charge": 0.39, "angle_from_the_leaving_atom": 81}, {"atoms": "Si2–O9", "group": "OH", "length_ang": 1.811, "bond_order": 0.52, "charge": -0.84, "hydrogen_bonds_accepted": 2, "angle_from_the_leaving_atom": 178}], "other_changing_bonds": [{"atoms": "O6–H28", "length_ang": 1.195, "bond_order": 0.43}, {"atoms": "O9–H30", "length_ang": 1.583, "bond_order": 0.16}, {"atoms": "O10–H28", "length_ang": 1.224, "bond_order": 0.41}]}, {"point": "intermediate 1", "what": "an adduct", "molecules": "Si₄H₁₀OF⁻ + NH₄⁺ + H₃O⁺ + 2 H₂O", "free_energy_at_25_C_kJ_per_mol": {"ωB97M-V": 73.1, "PBE0-D3(BJ)": 70.6, "r²SCAN-D4": 63.9, "LC-ωPBE-D3(BJ)": 68.8, "ωB97M-V in C-PCM": 88.1}, "energy_without_thermal_terms_by_ωB97M-V_kJ_per_mol": -7.4, "centre": "Si2", "centre's_charge": 0.53, "centre's_neighbours": [{"atoms": "Si2–F5", "group": "F, which leaves", "length_ang": 2.072, "bond_order": 0.24, "charge": -0.67, "hydrogen_bonds_accepted": 1}, {"atoms": "Si2–Si1", "group": "SiH₃", "length_ang": 2.341, "bond_order": 0.97, "charge": 0.39, "angle_from_the_leaving_atom": 81}, {"atoms": "Si2–Si3", "group": "SiH₃", "length_ang": 2.342, "bond_order": 0.96, "charge": 0.4, "angle_from_the_leaving_atom": 81}, {"atoms": "Si2–Si4", "group": "SiH₃", "length_ang": 2.345, "bond_order": 0.96, "charge": 0.37, "angle_from_the_leaving_atom": 81}, {"atoms": "Si2–O9", "group": "OH", "length_ang": 1.805, "bond_order": 0.53, "charge": -0.85, "hydrogen_bonds_accepted": 1, "angle_from_the_leaving_atom": 177}], "imaginary_modes_counted_as_real_per_cm": ["22i"]}, {"point": "saddle 3", "what": "Between the two ends of its descents, Si2–F5 breaks, H20 moves from O6 to O8, H27 moves from O8 to F5 and H31 moves from O10 to O6.", "unstable_mode_per_cm": "402i", "that_mode_mostly_changes": ["O6–H31", "O10–H31"], "free_energy_at_25_C_kJ_per_mol": {"ωB97M-V": 91.3, "PBE0-D3(BJ)": 86.5, "r²SCAN-D4": 75.3, "LC-ωPBE-D3(BJ)": 85.8, "ωB97M-V in C-PCM": 108.1}, "energy_without_thermal_terms_by_ωB97M-V_kJ_per_mol": 4.9, "centre": "Si2", "centre's_charge": 0.47, "centre's_neighbours": [{"atoms": "Si2–F5", "group": "F, which leaves", "length_ang": 2.53, "bond_order": 0.1, "charge": -0.68, "hydrogen_bonds_accepted": 2}, {"atoms": "Si2–Si1", "group": "SiH₃", "length_ang": 2.351, "bond_order": 0.98, "charge": 0.4, "angle_from_the_leaving_atom": 80}, {"atoms": "Si2–Si3", "group": "SiH₃", "length_ang": 2.347, "bond_order": 0.96, "charge": 0.39, "angle_from_the_leaving_atom": 70}, {"atoms": "Si2–Si4", "group": "SiH₃", "length_ang": 2.358, "bond_order": 0.96, "charge": 0.38, "angle_from_the_leaving_atom": 85}, {"atoms": "Si2–O9", "group": "OH", "length_ang": 1.739, "bond_order": 0.63, "charge": -0.87, "hydrogen_bonds_accepted": 1, "angle_from_the_leaving_atom": 166}], "other_changing_bonds": [{"atoms": "O6–H31", "length_ang": 1.259, "bond_order": 0.38}, {"atoms": "O8–H20", "length_ang": 1.651, "bond_order": 0.14}, {"atoms": "O10–H31", "length_ang": 1.168, "bond_order": 0.46}]}, "the products' complex"], "barrier_at_25_C_kJ_per_mol": {"ωB97M-V": 91.3, "PBE0-D3(BJ)": 86.5, "r²SCAN-D4": 75.3, "LC-ωPBE-D3(BJ)": 85.8, "ωB97M-V in C-PCM": 108.1}}, "net_reaction": {"about": "That bond's reaction with the neutral reagent, between separate molecules in the continuum with no explicit water, each at 1 mol/L but for water, which is pure. Against eight measured equilibria, ωB97M-V's net reactions are 28 kJ/mol (109%) too favourable for the four in which HF replaces a borate's OH, and 6 (47%) off on average for the rest. Against the NBS tables (Wagman et al., J. Phys. Chem. Ref. Data 11, Suppl. 2, 1982), ωB97M-V in SMD hydrates a lone HF 14 kJ/mol (43%) too weakly, and a water 4 kJ/mol (16%) too strongly, which by itself makes the side with HF too high.", "smiles": "F[Si]([SiH3])([SiH3])[SiH3] + O >> F + O[Si]([SiH3])([SiH3])[SiH3]", "free_energy_at_25_C_kJ_per_mol": {"ωB97M-V": 31.5, "PBE0-D3(BJ)": 28.7, "r²SCAN-D4": 32.1, "LC-ωPBE-D3(BJ)": 29.7, "CCSD(T)": 30.8, "ωB97M-V in C-PCM": 28.6}, "energy_without_thermal_terms_by_ωB97M-V_kJ_per_mol": 39.8}, "other_saddles_or_held_points": {"about": "These are the structures' own B3LYP-D4 energies, with no thermal terms, above the reactants' complex. None is on the paths above.", "list": [{"between": ["the reactants' complex", "an adduct"], "is_a_saddle": false, "energy_kJ_per_mol": 28.2, "changing_bonds_ang": ["Si–O 3.37"]}]}, "starts_in_the_search": 9367, "series": ["Si–F, with H or SiH₃ on the centre, in which what changes is the number of SiH₃ groups on the centre", "Si(SiH₃)₃–F with each etchant"], "structures_ang": {"the separate cluster": ["F -0.665 1.652 -1.387", "Si -0.177 0.442 -0.370", "Si -0.262 -1.583 -1.567", "Si 2.020 0.928 0.317", "Si -1.659 0.408 1.457", "H 0.639 -1.534 -2.748", "H 0.185 -2.668 -0.656", "H -1.647 -1.870 -2.024", "H 2.937 0.975 -0.852", "H 2.462 -0.149 1.241", "H 2.073 2.232 1.028", "H -1.228 -0.676 2.378", "H -1.630 1.705 2.182", "H -3.047 0.138 1.001"], "the reactants' complex": ["Si 0.711 -1.382 3.169", "Si 0.966 0.779 2.271", "Si 3.061 1.171 1.269", "Si -0.860 1.500 0.968", "F 0.939 1.796 3.597", "O -2.986 -0.798 -1.601", "N -1.286 0.932 -3.120", "O 1.335 0.394 -2.339", "O 1.049 -0.929 0.057", "O -1.144 -2.437 -0.326", "H 0.626 -1.304 4.654", "H 1.865 -2.249 2.816", "H -0.533 -2.024 2.669", "H 3.882 2.046 2.149", "H 3.799 -0.101 1.055", "H 2.904 1.850 -0.045", "H -1.854 0.414 0.779", "H -0.422 1.979 -0.367", "H -1.534 2.628 1.668", "H -3.472 -0.292 -0.930", "H -3.670 -1.254 -2.117", "H -0.288 0.752 -2.836", "H -1.524 1.911 -2.925", "H -1.399 0.757 -4.124", "H -1.927 0.309 -2.583", "H 1.260 -0.068 -1.468", "H 1.821 1.210 -2.145", "H 0.239 -1.493 -0.083", "H 1.784 -1.560 0.096", "H -1.838 -1.888 -0.760", "H -1.502 -2.649 0.550"], "saddle 1": ["Si -1.979 -0.080 0.175", "Si 0.088 0.807 -0.501", "Si 2.306 0.681 0.259", "Si 0.070 1.128 -2.830", "F 0.499 -1.289 -0.711", "O 0.253 0.223 3.424", "N -0.465 -2.859 -2.578", "O 0.557 -2.058 1.900", "O -0.299 2.484 0.065", "O -0.507 2.472 2.527", "H -3.000 1.002 0.276", "H -1.961 -0.794 1.476", "H -2.444 -1.038 -0.864", "H 2.792 2.027 0.683", "H 2.540 -0.251 1.389", "H 3.167 0.241 -0.874", "H -1.305 1.433 -3.318", "H 0.937 2.283 -3.201", "H 0.560 -0.069 -3.565", "H 0.338 -0.572 2.835", "H 1.117 0.317 3.855", "H -0.646 -3.801 -2.214", "H -1.345 -2.462 -2.926", "H -0.069 -2.239 -1.811", "H 0.202 -2.923 -3.356", "H -0.199 -2.644 2.051", "H 0.542 -1.868 0.933", "H -1.438 2.597 2.779", "H 0.318 3.187 -0.198", "H -0.428 2.526 1.443", "H -0.200 1.538 2.877"], "the products' complex": ["Si 2.275 -0.925 2.664", "Si 1.649 -0.425 0.451", "Si 2.407 -2.103 -1.015", "Si 2.472 1.681 -0.185", "F -2.641 -1.895 -1.900", "O -1.375 0.141 -2.031", "N -1.615 1.903 1.125", "O -0.030 -0.303 0.342", "O -1.564 -2.439 0.584", "O -2.920 2.324 -1.390", "H 3.756 -1.016 2.762", "H 1.689 -2.224 3.092", "H 1.799 0.133 3.595", "H 3.889 -2.205 -0.946", "H 1.821 -3.419 -0.646", "H 2.012 -1.789 -2.415", "H 3.954 1.691 -0.071", "H 2.095 1.990 -1.590", "H 1.914 2.741 0.698", "H -2.000 -2.412 -0.295", "H -0.800 0.079 -1.231", "H -2.268 1.669 1.881", "H -2.146 2.150 0.264", "H -1.002 1.082 0.918", "H -1.037 2.700 1.416", "H -1.951 0.928 -1.873", "H -2.121 -1.002 -1.986", "H -0.574 -1.133 0.500", "H -1.059 -3.266 0.593", "H -3.882 2.198 -1.435", "H -2.748 3.147 -1.877"], "saddle 2": ["Si -1.851 -1.231 -2.144", "Si -0.793 -0.356 -0.245", "Si -2.123 0.142 1.621", "Si 1.440 -0.961 0.128", "F -1.093 -2.274 0.422", "O 2.824 3.021 -1.214", "N -0.464 -3.385 2.706", "O 1.155 2.866 0.765", "O -0.455 1.326 -0.826", "O 1.359 1.731 -2.636", "H -3.195 -1.782 -1.812", "H -1.052 -2.344 -2.730", "H -2.045 -0.217 -3.221", "H -1.472 -0.344 2.870", "H -2.375 1.602 1.794", "H -3.449 -0.529 1.530", "H 1.628 -1.365 1.550", "H 2.427 0.115 -0.160", "H 1.805 -2.134 -0.713", "H 2.261 3.033 -0.366", "H 3.632 2.518 -1.012", "H 0.249 -4.110 2.567", "H -0.726 -2.945 1.774", "H -1.291 -3.810 3.141", "H -0.089 -2.667 3.336", "H 0.478 2.347 0.258", "H 0.719 3.698 1.007", "H 2.148 2.391 -1.973", "H -1.244 1.845 -1.050", "H 0.584 1.555 -1.999", "H 1.011 2.263 -3.370"], "intermediate 1": ["Si 0.502 0.766 1.540", "Si 0.586 -1.122 0.159", "Si 1.741 -3.002 0.946", "Si -1.228 -1.510 -1.276", "F -0.788 -1.794 1.556", "O -1.177 2.276 -1.853", "N -3.156 -0.891 2.184", "O 2.781 3.483 -1.007", "O 1.799 -0.472 -1.009", "O 1.337 1.670 -2.185", "H 1.421 1.865 1.128", "H -0.878 1.330 1.553", "H 0.844 0.405 2.943", "H 2.056 -2.859 2.394", "H 3.033 -3.232 0.235", "H 0.925 -4.237 0.787", "H -2.415 -0.714 -0.854", "H -1.634 -2.943 -1.248", "H -0.945 -1.159 -2.698", "H -1.760 1.838 -2.494", "H -1.534 2.031 -0.984", "H -3.881 -1.540 1.859", "H -3.300 0.020 1.734", "H -2.190 -1.267 1.937", "H -3.242 -0.777 3.201", "H 2.645 4.382 -1.349", "H 2.526 3.529 -0.070", "H 1.882 2.398 -1.734", "H 2.151 -1.109 -1.651", "H 0.356 1.888 -2.051", "H 1.543 0.748 -1.694"], "saddle 3": ["Si -2.294 0.428 0.515", "Si -0.238 0.988 -0.477", "Si 1.924 0.180 -0.054", "Si -0.589 1.016 -2.809", "F -0.189 -1.526 -0.757", "O 0.323 0.108 3.413", "N 0.914 -2.720 -2.741", "O -0.308 -1.924 1.825", "O -0.193 2.619 0.127", "O 0.130 2.429 2.736", "H -3.258 1.457 0.029", "H -2.280 0.523 1.998", "H -2.819 -0.901 0.122", "H 2.807 1.342 0.272", "H 2.050 -0.778 1.070", "H 2.484 -0.451 -1.277", "H -1.882 0.364 -3.154", "H -0.630 2.409 -3.334", "H 0.491 0.288 -3.526", "H 0.055 -0.618 2.767", "H 1.248 -0.068 3.652", "H 1.210 -3.669 -2.489", "H 0.258 -2.776 -3.527", "H 0.445 -2.234 -1.897", "H 1.737 -2.183 -3.036", "H -1.148 -2.359 2.035", "H -0.280 -1.843 0.832", "H -0.652 2.809 3.174", "H 0.468 3.222 -0.249", "H 0.008 2.569 1.740", "H 0.210 1.300 3.022"]}, "run_times": ["search by a learned potential (OrbMol-v2) plus a model of solvation (31 atoms): 655 s on 32 vCPUs (AMD EPYC).", "convergence of saddles, with the descents to their ends, by B3LYP-D4 in C-PCM water, in PySCF, 5 runs (31 atoms): 427 to 2,553 s each on 8 vCPUs (AMD EPYC, Intel Xeon).", "relaxation of the lowest candidates by B3LYP-D4 in C-PCM water, in PySCF, 3 runs (31 atoms): 474 to 608 s each on 8 vCPUs (AMD EPYC).", "vibrations by B3LYP-D4 in C-PCM water, in PySCF, 6 runs (31 atoms): 528 to 792 s each on 32 vCPUs (AMD EPYC).", "def2-TZVPD single points in PySCF, in four functionals in SMD water, and in ωB97M-V also in C-PCM and a vacuum, 13 runs (2 to 31 atoms): 11 to 1,073 s each on 4 vCPUs (AMD EPYC).", "search by a learned potential (OrbMol-v2) plus a model of solvation, 3 runs (14 to 17 atoms): 19 to 461 s each on 16 vCPUs (AMD EPYC, Intel Xeon).", "relaxation of the lowest candidates by B3LYP-D4 in C-PCM water, in PySCF, 5 runs (2 to 17 atoms): 12 to 159 s each on 4 vCPUs (AMD EPYC).", "vibrations by B3LYP-D4 in C-PCM water, in PySCF, 2 runs (14 to 15 atoms): 125 to 146 s each on 16 vCPUs (AMD EPYC).", "vibrations by B3LYP-D4 in C-PCM water, in PySCF, 3 runs (2 to 17 atoms): 7 to 412 s each on 4 vCPUs (AMD EPYC).", "search by a learned potential (OrbMol-v2) plus a model of solvation, 2 runs (2 to 3 atoms): 10 to 11 s each on 4 vCPUs (AMD EPYC)."]}